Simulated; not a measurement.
{"formula": "Fe2TaIn", "space_group": "Fm-3m", "property": "magnetic moments under pressure", "method": {"name": "r²SCAN, from cells of slightly less and more volume with the shape and atoms relaxed, at 0 K", "program": "dft", "known_error": "In our tests of r²SCAN on three strongly magnetic metals, the net moment's fall with pressure was within 12% of the measured one in two of them, but three times too small in YFe₂, and in 29 crystals whose d ln m/d ln V was 1 or more, another meta-GGA found no magnetic order in half, and typically differed by a factor of two in the rest."}, "notes": ["The values leave out spin–orbit coupling.", "The remaining notes are on the crystal's structure and ground state.", "r²SCAN puts the magnetic metals Cr, Fe and Co too low in energy beside many of their compounds, so one that has been made can seem unstable, most of all where that element is among its competing phases.", "r²SCAN can give a metal moments that are too large, or that the real one lacks, and can choose the wrong order."], "caution": "The crystal's structure or ground state is in some doubt; see the notes after the results.", "structure": {"cell": {"a": 6.215}, "sites": [["Fe", "8c", 0.25, 0.25, 0.25], ["Ta", "4a", 0, 0, 0], ["In", "4b", 0.5, 0.5, 0.5]], "relaxed_in": "r²SCAN", "starting_structure": "a calculated one from the Open Quantum Materials Database"}, "values": {"log_moment_slope_with_log_volume": 1.39, "hydrostatic_bulk_modulus_GPa": 151}, "ground_state": {"method": "r²SCAN", "program": "dft", "energy_above_hull_meV_per_atom": 101, "magnetic_order": "antiferromagnetic"}, "notes_on_the_results": {"notes": ["With 2% less and more volume (steps of 0.02 in ln V), and the shape and atoms relaxed, in the same magnetic order, the pressure changes by +3.15 and −2.89 GPa, which is a bulk modulus of 151 GPa.", "The integral of the spin density's size, which is 1.37 μB per atom, changes by −2.84% when squeezed and by +2.71% when stretched, so d ln m/d ln V is 1.39.", "The remaining notes are on the crystal's structure and ground state.", "In its magnetic order, a distortion strains the crystal by up to 0.9%, which is averaged out in the structure that is given."]}, "run_times": {"this_property": ["r²SCAN relaxation in a fixed cell, 5 runs (8 atoms, 720 k-points, spin-polarised, 1 step): 7 to 20 s each on 16 vCPUs, summing to 63 s."]}}